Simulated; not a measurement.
{"formula": "PtTiS4", "space_group": "P2/m", "property": "one free layer's structure and bands, and the energy to peel it off the crystal", "method": {"name": "r²SCAN+rVV10, with HSE06 for the gap that is marked so", "program": "dft", "known_error": "In our tests its exfoliation energies lay within the wide scatter of measurements for three crystals and 35% under the one measurement for a fourth, the gaps of 11 monolayers were on average a fifth narrower than tunnelling spectra give on a substrate (which itself narrows them), and the ionisation energies of three dichalcogenides were within 0.15 eV of the usual values on a substrate, so that with the narrow gaps their affinities came out 0.4 to 0.6 eV too large, while wide-gap BN's ionisation energy was 1.5 eV too small. Those tests were all without HSE06."}, "notes": ["The layer's other figures leave out spin–orbit coupling.", "The shortest contact between the crystal's layers is S–S.", "The layer was relaxed with about 14 Å of vacuum between its images, keeping its symmetry, and wasn't tested for distortions or unstable vibrations. Its cell is converged to about 0.3% by its stress, with any steps made between relaxations in fixed cells.", "The space group and the ground state are the bulk crystal's, as are the sizes of the errors in the later notes, though their warnings about the method hold for the layer too."], "caution": "Some of these results are doubtful; see the notes after them.", "structure": {"free_layer": {"layer_group_in_its_standard_setting": "p2/m11", "cell": {"a": 3.471, "b": 5.83, "gamma": 90.0}, "columns": ["element", "x", "y", "height_Å"], "atoms": [["Pt", 0.0, 0.0, 0.0], ["Ti", 0.5, 0.5, 0.0], ["S", 0.0, 0.6651, -1.411], ["S", 0.5, 0.1556, -1.373], ["S", 0.5, 0.8444, 1.373], ["S", 0.0, 0.3349, 1.411]], "relaxed_in": "r²SCAN+rVV10"}, "bulk_crystal": {"cell": {"a": 5.841, "b": 3.485, "c": 5.698, "beta": 88.66}, "sites": [["Pt", "1a", 0, 0, 0], ["Ti", "1e", 0.5, 0.5, 0], ["S", "2m", 0.3298, 0, 0.2475], ["S", "2n", 0.1619, 0.5, 0.7609]], "relaxed_in": "r²SCAN+rVV10", "starting_structure": "a calculated one from the Open Quantum Materials Database"}}, "values": {"exfoliation_energy_meV_per_Å2": 20.8, "exfoliation_energy_meV_per_atom": 71, "layer_band_gap_eV": 0.76, "layer_gap_is_direct": null, "layer_least_direct_gap_eV": 0.84, "layer_least_direct_gap_at": "Γ", "layer_band_gap_hse06_eV": 1.32, "layer_band_gap_with_spin_orbit_eV": 0.77, "layer_ionisation_energy_eV": 6.22, "layer_electron_affinity_eV": 5.46, "layer_magnetic_order": "none", "layer_thickness_between_outermost_nuclei_Å": 2.82, "layer_strain_when_freed_percent": {"least": -0.4, "greatest": -0.2}, "layer_spacing_in_the_crystal_Å": 5.7, "shortest_contact_between_layers_Å": 3.52}, "ground_state": {"method": "r²SCAN+rVV10", "program": "dft", "energy_above_hull_meV_per_atom": 79, "magnetic_order": "none"}, "notes_on_the_results": {"notes": ["The layer's gap comes out indirect, with its valence top at Γ and its conduction bottom at a point 0.5 of the way from Γ to S, but by under 0.1 eV, too little for the method to settle.", "In HSE06, by the DFT code, at the same positions and without spin–orbit coupling, the layer's gap is 1.32 eV, direct or nearly so. The crystal's gap in HSE06 is 1.19 eV.", "In the DFT code's r²SCAN+rVV10, the layer's gap is 0.77 eV with spin–orbit coupling and 0.76 eV without.", "The remaining notes are on the crystal's structure and ground state.", "The crystal's relaxation moved far from the starting structure.", "At its size, the gap in r²SCAN+rVV10 is typically 20 to 40% too narrow, by our tests, and can be under half the real one."]}, "run_times": {"this_property": ["r²SCAN+rVV10 single point, 11 runs (6 atoms): from 13 s to 20 s (both of those: 378 k-points) on 4 vCPUs (Intel Xeon), summing to 3.0 min.", "r²SCAN+rVV10 single point (6 atoms, 378 k-points): 6 s on 16 vCPUs (AMD EPYC).", "r²SCAN+rVV10 relaxation in a fixed cell, 4 runs (6 atoms, 54 k-points, cell with vacuum, 4 steps): 7 to 8 s each on 16 vCPUs, summing to 30 s.", "r²SCAN+rVV10 single point with band energies, 2 runs (6 atoms, 54 k-points, bands at 114 k-points, cell with vacuum): 5 to 7 s each on 16 vCPUs.", "r²SCAN+rVV10 single point with band energies, 2 runs (6 atoms, 54 k-points, bands at 55 k-points, cell with vacuum): 24 to 40 s each on 4 vCPUs (Intel Xeon).", "HSE06 single point with band energies (6 atoms, 70 k-points, bands at 9 k-points): 25 s on 32 vCPUs (Intel Xeon).", "HSE06 single point with band energies (6 atoms, 128 k-points, bands at 9 k-points): 16 s on 16 vCPUs (AMD EPYC).", "r²SCAN+rVV10+SOC single point with band energies (6 atoms, 30 k-points, bands at 12 k-points): 5 s on 16 vCPUs (AMD EPYC).", "Together these used 48 vCPU-minutes."]}}